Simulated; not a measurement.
{"formula": "VFe2Pd6", "space_group": "C2/m", "property": "magnetocrystalline anisotropy and orbital moments", "method": {"name": "r²SCAN with spin–orbit coupling, in the projected form, by second variation, summed by tetrahedra, without the spins' canting", "program": "dft", "known_error": "On 20 ferromagnetic metals in our tests, given their measured structures and orders, it had the measured easy direction for 16 and the anisotropy constant within a factor of two for 10, but another order can reverse its sign. r²SCAN has no unique form for spins that can tilt. On 60 random magnets with small cells, in the DFT code but with smearing, older PAW data and coarser k-meshes, the spin–orbit part in its multicollinear form, which we trust less, differed from the projected form's by a median of 21%, and had the other sign for 6."}, "notes": ["The anisotropy field is 2K/M, the magnetic hardness is √(K/μ₀M²), and the bound on the energy product is for a coercivity as large as that field.", "The anisotropy is for 0 K, and includes the dipolar energy. We haven't tested the orbital moments against measurements.", "An element's sites are numbered as they come in the structure.", "The remaining notes are on the crystal's structure and ground state.", "r²SCAN puts the magnetic metals Cr, Fe and Co too low in energy beside many of their compounds, so one that has been made can seem unstable, most of all where that element is among its competing phases.", "r²SCAN can give a metal moments that are too large, or that the real one lacks, and can choose the wrong order."], "values": {"anisotropy_constant_MJ_per_m3": 0.49, "anisotropy_energy_meV_per_magnetic_atom": 0.13, "easy_axis": "b", "hard_axis": "[1 0 −0.45]", "direction_is_clear_of_the_k_point_error": true, "anisotropy_field_T": 2.6, "magnetic_hardness_parameter": 1.64, "bound_on_the_energy_product_kJ_per_m3": 45, "spin_magnetisation_T": 0.48, "orbital_moments_μB": {"spins along b": {"V": 0.014, "Fe": 0.058, "Pd1": 0.023, "Pd2": 0.022, "Pd3": 0.021}, "spins along [0.61 0 1]": {"V": -0.004, "Fe": 0.058, "Pd1": 0.021, "Pd2": 0.022, "Pd3": 0.021}}}, "structure": {"cell": {"a": 8.563, "b": 3.895, "c": 8.111, "beta": 107.74}, "sites": [["V", "2a", 0, 0, 0], ["Fe", "4i", 0.3289, 0, 0.7716], ["Pd", "4i", -0.0001, 0, 0.678], ["Pd", "4i", 0.3325, 0, 0.4423], ["Pd", "4i", 0.3374, 0, 0.1027]], "relaxed_in": "r²SCAN", "starting_structure": "a calculated one from the Alexandria database"}, "ground_state": {"method": "r²SCAN", "program": "dft", "energy_above_hull_meV_per_atom": 41, "magnetic_order": "ferrimagnetic"}, "notes_on_the_results": {"notes": ["In the calculated order, spins are opposed in all of the Fe–V pairs at 2.78 Å and in all at 3.81 Å. The real crystal's pattern can be another.", "Spin–orbit coupling is added to the collinear state by second variation. In r²SCAN the spin moments within atomic spheres are V −1.91, Fe 3.39, Pd1 0.16, Pd2 0.20, Pd3 0.15 μB. The magnetic atoms are taken to be those of V and Fe.", "The easiest direction is b. Spins along [0.61 0 1] cost 0.131 meV per magnetic atom more, and along [1 0 −0.45], the hardest, 0.239. The barrier between the first two is K = 0.49 MJ/m³, to within about 0.05 from the k-points and how they are summed.", "In meV per magnetic atom, the energy along [0.61 0 1] less that along b is made of +0.099 from spin–orbit coupling in second variation with smearing, +0.025 from removing the smearing and +0.008 from the dipolar fields between the atoms (without a sample's shape). Half the change in each element's spin–orbit energy is V −0.016, Fe +0.013, Pd +0.094. That splits what two elements cause together equally between them, and would add up to the first part if second order were exact.", "Orbital moments are means over a site's atoms, projected on orthogonalised (Löwdin) atomic orbitals, in second variation, and positive where parallel to the atom's spin.", "The dipolar part is summed over the spin density of the run without spin–orbit coupling. It leaves out each atom's field on itself, taking an atom to be all the points that lie nearest to it. With touching spheres as the atoms, it would be +0.007 meV per magnetic atom, in place of +0.008.", "In its projected form, r²SCAN sees the spin density only along the direction that is being tested, so a tilt of the spins away from that direction has no exchange field. Symmetry lets the spins cant when they lie along some of these directions. The projected form leaves out the energy of that canting, which can exceed the whole anisotropy, and reverse its sign.", "The finest k-mesh has 2,400 points. The directions' energies are summed on it by tetrahedra, which have no smearing but converge more slowly with the k-mesh. The density, the spin and orbital moments and the elements' shares have a Gaussian smearing of 0.1 eV. The PAW data and the cutoff, of 561 eV, are the defaults of the DFT code.", "The remaining notes are on the crystal's structure and ground state.", "The crystal lies 41 meV per atom above another structure of this formula, one from Alexandria in space group Fmmm."]}, "run_times": {"this_property": ["r²SCAN single point (9 atoms, 300 k-points, spin-polarised): 51 s on 8 vCPUs (Intel Xeon).", "NumPy and SciPy, dipolar sum over the spin density: 8 s on 8 vCPUs (Intel Xeon).", "r²SCAN single point with force-theorem magnetic anisotropy, continued from the converged state, 2 runs (9 atoms, 300 k-points, spin-polarised): 2.4 min and 10 min (2,400-point k-mesh for the non-self-consistent bands) on 8 vCPUs (Intel Xeon).", "Together these used 1.9 vCPU-hours."]}}